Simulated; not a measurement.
{"formula": "K4Ce3S8", "space_group": "R-3m", "property": "spin–orbit splittings at the band edges", "method": {"name": "r²SCAN with spin–orbit coupling", "program": "dft", "known_error": "In our tests on 11 semiconductors with no atom heavier than tellurium, r²SCAN's split-off energies were typically 5% under the measured ones (in Carrier and Wei, arXiv:cond-mat/0403409), while its gaps are usually too narrow, and its spin splittings have had only one test against measurement (Sakano et al., arXiv:1205.3005)."}, "notes": ["The bands, and so the gap, were made self-consistent with spin–orbit coupling, with no atom moved.", "The crystal has an inversion, which with time reversal keeps every level twofold, so no band's spins are split.", "Coordinates of k are in the reciprocal axes of the conventional cell.", "The remaining notes are on the crystal's structure and ground state.", "r²SCAN leaves the 4f electron of trivalent Ce at the Fermi level, which can make an insulator a metal. A partly filled 4f shell has several states in r²SCAN, and a calculation can end in one that is up to 0.1 eV per atom above the lowest.", "The gap in r²SCAN+rVV10 is typically 20 to 30% too narrow, by our tests."], "caution": "The crystal's structure or ground state is in some doubt; see the notes after the results.", "structure": {"cell": {"a": 8.317, "c": 23.105}, "sites": [["K", "3a", 0, 0, 0], ["K", "3b", 0, 0, 0.5], ["K", "6c", 0, 0, 0.3574], ["Ce", "9d", 0.5, 0, 0.5], ["S", "6c", 0, 0, 0.2269], ["S", "18h", 0.1499, 0.8501, 0.1025]], "relaxed_in": "r²SCAN+rVV10", "starting_structure": "a calculated one from the Alexandria database"}, "values": {"r²SCAN_gap_without_the_coupling_eV": 1.23, "r²SCAN_gap_with_the_coupling_eV": 1.11, "valence_top_at": "near k = (0.35, 0.35, 0.06)", "conduction_bottom_at": "zone-boundary point k = (0, 0, 1.5)", "valence_spin_splitting_meV": 0, "valence_spin_splitting_coefficient_α_eV_Å": 0, "conduction_spin_splitting_meV": 0, "conduction_spin_splitting_coefficient_α_eV_Å": 0}, "ground_state": {"method": "r²SCAN+rVV10", "program": "dft", "energy_above_hull_meV_per_atom": 103, "magnetic_order": "none"}, "notes_on_the_results": {"notes": ["Without the coupling, neither edge is a threefold level that lies clear of the other bands, so no split-off energy is given.", "The remaining notes are on the crystal's structure and ground state.", "Its Ce comes out tetravalent, with no moment, which is doubtful in a compound without N, O, F or Cl: in our tests Ce was trivalent in all 30 such compounds that had a gap and a measured structure, though most of their formulas ask for that. So the real crystal, if it exists, may have moments on Ce, and then a narrower gap or none, whatever the method's usual error."]}, "run_times": {"this_property": ["r²SCAN single point, 2 runs (15 atoms): 11 s (25 k-points) and 19 s (108 k-points) on 4 vCPUs (Intel Xeon).", "r²SCAN single point with band energies (15 atoms, 25 k-points, bands at 37 k-points): 15 s on 16 vCPUs (Intel Xeon).", "r²SCAN single point with band energies, 2 runs (15 atoms, 25 k-points): 17 s (bands at 25 k-points) and 20 s (bands at 29 k-points) on 4 vCPUs (Intel Xeon).", "r²SCAN+SOC single point with band energies (15 atoms, 25 k-points, with a search for the band edges over many further k-points): 14 s on 16 vCPUs (Intel Xeon).", "Together these used 12 vCPU-minutes."]}}